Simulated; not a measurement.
{"formula": "Sr2LaUS6", "space_group": "P2_1/c", "property": "effective masses", "method": {"name": "r²SCAN+rVV10 without spin–orbit coupling or phonons, as the bare bands' conductivity masses, averaged over each edge's carriers at 300 K", "program": "The DFT code and BoltzTraP2 26.3.1"}, "notes": ["A carrier's mass is the harmonic mean over directions.", "The distance to the next band is the least at one k-point, among the states within 0.1 eV of the edge.", "The moments are held in their order, which a real crystal may have lost at 300 K. Another order, even of nearly the same energy, can halve or double a heavy mass.", "Values are capped at 50 mₑ. A heavier mass is only rough, and the interpolation's noise can make it far too light.", "In reality an actinide's 5f bands are much changed by spin–orbit coupling and by correlation, which are left out, so the figures for any edge that is made of them are only a rough guide.", "The remaining notes are on the crystal's structure and ground state.", "A partly filled 5f shell has several states in r²SCAN, and a calculation can end in one that is up to 0.1 eV per atom above the lowest, with another gap and another ranking of the magnetic orders.", "The ground state's moments on uranium are the spins alone, without the orbital moments that spin–orbit coupling brings. The real moments on uranium, and their order, may be quite different, or they may vanish.", "r²SCAN puts the filled 5f levels of uranium too high and the empty ones too low, so the real gap may be much wider than r²SCAN's.", "With spin–orbit coupling a gap in r²SCAN+rVV10 is usually too narrow, so it needn't be nearer the real one than the gap without.", "r²SCAN+rVV10 can choose the wrong magnetic order, or give one to a crystal that really has none."], "caution": "Some of these results are doubtful; see the notes after them.", "values": {"electron_mass_mₑ": 7.1, "electron_masses_by_direction_mₑ": {"along b": 4.0, "at 20° from the normal to the bc plane": 6.3, "at 20° from c": "over 50"}, "electron_density_of_states_mass_mₑ": 8.3, "effective_density_of_conduction_states_at_300_K_per_cm3": 6e+20, "distance_to_the_next_conduction_band_of_its_spin_eV": 0.0, "hole_mass_mₑ": "over 50", "hole_masses_by_direction_mₑ": {"at 11° from the normal to the bc plane": "over 50", "across that direction": "over 50"}, "hole_density_of_states_mass_mₑ": 27, "effective_density_of_valence_states_at_300_K_per_cm3": 3.5e+21, "distance_to_the_next_valence_band_of_its_spin_eV": 0.0}, "structure": {"cell": {"a": 6.975, "b": 7.542, "c": 12.352, "beta": 124.11}, "sites": [["Sr", "4e", 0.2791, 0.0832, 0.75], ["La", "2a", 0, 0, 0], ["U", "2d", 0.5, 0, 0.5], ["S", "4e", 0.1348, 0.0471, 0.2624], ["S", "4e", 0.2606, 0.6811, 0.0634], ["S", "4e", 0.3969, 0.2037, 0.0695]], "relaxed_in": "r²SCAN+rVV10", "starting_structure": "a calculated one from the Alexandria database"}, "ground_state": {"method": "r²SCAN+rVV10", "program": "dft", "energy_above_hull_meV_per_atom": 41, "magnetic_order": "antiferromagnetic"}, "notes_on_the_results": {"notes": ["Electrons: 4.00 mₑ along b, 6.28 at 20° from the normal to the bc plane and 62 at 20° from c, with a harmonic mean of 7.06. Their density-of-states mass, with all bands and valleys, is 8.32 mₑ. At the edge's own wavevector, the next band of its spin lies 0.08 eV higher. Among the states within 0.1 eV of the edge, that vertical distance falls to zero.", "Holes: 8800 mₑ at 11° from the normal to the bc plane and 16000 across that direction, with a harmonic mean of 13000. Their density-of-states mass, with all bands and valleys, is 27.0 mₑ. Two bands of one spin meet at the edge, to within 5 meV.", "The gap of these bands, 1.45 eV, is well under HSE06's, 2.62, so their edges may be other states than the real ones, or have other shapes.", "The magnetic cell is twice as large as the crystal's primitive cell. That folds the bands, so the next band can be the same one, brought from another wavevector.", "The remaining notes are on the crystal's structure and ground state.", "The ground state's band edges weren't searched for again with spin–orbit coupling, so its gap with that may be too wide."], "on_the_method": {"known_error": "We have no test on magnets or on bands as narrow as its electrons' and holes', whose masses depend strongly on the functional, and whose real carriers often hop as small polarons."}}, "run_times": {"this_property": ["r²SCAN+rVV10 single point with band energies, 9 runs (40 atoms, 40 k-points, spin-polarised): from 26 s (bands at 1 k-point) to 5.0 min (bands at 182 k-points) on 16 vCPUs, summing to 24 min.", "BoltzTraP2, band interpolation and Boltzmann transport (40 atoms, 40 bands, 320 irreducible k-points): 12 s on 4 vCPUs (Intel Xeon).", "Together these used 6.5 vCPU-hours."]}}